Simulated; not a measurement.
{"formula": "TbPt4In", "space_group": "F-43m", "property": "surface energy and work function", "of": {"face": "(1 1 1)", "terminations": ["In, with Pt at 0.54 Å beneath it as cut", "3 Pt, with Tb at 1.65 Å beneath it as cut"]}, "method": {"name": "r²SCAN on a slab", "program": "our DFT code", "known_error": "In our r²SCAN tests, work functions were 0.2 eV too low on average and up to 0.7 (37 faces of 16 crystals), and five elements' mean surface energies within 21% of measurement; compounds' are untested."}, "notes": ["The surface stress is rough: in our test on one face of a metal, it went from 0.8 to 1.9 N/m with the mesh and the thickness.", "The cut breaks 24.1 Pt–In (3.15 Å), 12.0 Pt–Pt (2.67 Å), 12.0 Tb–Pt (3.15 Å) and 4.0 Tb–In (3.29 Å) bonds per nm², for the two new faces together.", "The slab's two sides differ, so its energy and stress are their means, and any pair of numbers is in the order of the terminations.", "The slab is bare and stoichiometric. A learned potential (PET-OMat) chose its cut and starting positions, from which r²SCAN relaxed it, with its middle held. A reconstruction may have been missed, and no other thickness was tried.", "The values leave out spin–orbit coupling.", "The remaining notes are on the crystal's structure and ground state.", "Tb is calculated as trivalent, with its 4f electrons held in the core, so their moment and levels are left out. Its PAW file is pslibrary's, regenerated with an added f projector that was set by agreement with VASP.", "The ground state's values with spin–orbit coupling are our DFT code's without it, plus the changes that VASP finds in r²SCAN, since our DFT code can't add it with our PAW files that hold 4f electrons in the core."], "structure": {"cell": {"a": 7.589}, "sites": [["Tb", "4a", 0, 0, 0], ["Pt", "16e", 0.6246, 0.6246, 0.6246], ["In", "4c", 0.25, 0.25, 0.25]], "relaxed_in": "r²SCAN", "starting_structure": "a calculated one from the Materials Project", "slab": {"atoms": 24, "thickness_A": 17.5, "surface_cell": {"a": 5.37, "b": 5.37, "gamma": 120.0}}}, "values": {"mean_surface_energy_J_per_m2": 1.41, "work_function_eV": [4.48, 5.23], "mean_tensile_surface_stress_averaged_over_directions_N_per_m": 1.5, "outer_atoms_move_out_from_slab_middle_A": [{"In": -0.14}, {"Pt": -0.14}]}, "ground_state": {"method": "r²SCAN", "program": "our DFT code", "energy_above_hull_meV_per_atom": 45, "magnetic_order_without_4f_moments": "none"}, "notes_on_the_results": {"notes": ["Another cut of this face gives 1.4 J/m², as the mean of its two sides."]}, "run_times": {"this_property": ["The learned potential PET-OMat, first guess at the structure, which DFT may not use (6 atoms): 7 s on 4 vCPUs (Intel Xeon).", "The learned potential PET-OMat, screening and relaxations of candidate slabs, 3 runs (at most 112 atoms): from 84 s (1 face) to 5.4 min (7 faces) on 16 vCPUs (AMD EPYC), summing to 8.6 min.", "Our DFT code, r²SCAN relaxation in a fixed cell, 6 runs (cell with vacuum): from 24 s (24 atoms, 49 k-points, 5 steps) to 3.3 min (60 atoms, 21 k-points, 6 steps) on 16 vCPUs (AMD EPYC), summing to 9.8 min.", "Our DFT code, r²SCAN single point, 9 runs: from 26 s (24 atoms, 121 k-points, cell with vacuum) to 3.6 min (60 atoms, 44 k-points, cell with vacuum) on 16 vCPUs (AMD EPYC), summing to 14 min.", "Our DFT code, r²SCAN single point, 2 runs (6 atoms): 74 s (1,815 k-points) and 2.6 min (2,200 k-points) on 4 vCPUs (AMD EPYC).", "Together these used 8.9 vCPU-hours.", "These runs were for 6 cuts of its faces together."]}}